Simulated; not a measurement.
{"formula": "RbAgZnSe2", "space_group": "Cmme", "property": "effective masses", "method": {"name": "r²SCAN+rVV10 without spin–orbit coupling or phonons, as the bare bands' conductivity masses, averaged over each edge's carriers at 300 K", "program": "The DFT code and BoltzTraP2 26.3.1", "known_error": "In our tests against HSE06 with spin–orbit coupling, r²SCAN's mean masses were 8% off for the electrons of 12 semiconductors and 13% off for the holes of nine, which were mostly too light."}, "notes": ["A carrier's mass is the harmonic mean over directions.", "The distance to the next band is the least at one k-point, among the states within 0.1 eV of the edge.", "The remaining notes are on the crystal's structure and ground state.", "r²SCAN+rVV10 puts Cu's and Ag's filled d levels too high, so such a compound's gap is typically 0.6 to 1.1 eV too narrow, and can close."], "values": {"electron_mass_mₑ": 0.28, "electron_masses_by_direction_mₑ": {"along b": 0.23, "along c": 0.31, "along a": 0.32}, "electron_density_of_states_mass_mₑ": 0.28, "effective_density_of_conduction_states_at_300_K_per_cm3": 3.6e+18, "conduction_bottom_at": "Γ", "distance_to_the_next_conduction_band_eV": 0.78, "hole_mass_mₑ": 0.72, "hole_masses_by_direction_mₑ": {"along a": 0.36, "along b": 1.1, "along c": 2.2}, "hole_density_of_states_mass_mₑ": 1.0, "effective_density_of_valence_states_at_300_K_per_cm3": 2.6e+19, "valence_top_at": "Γ", "distance_to_the_next_valence_band_eV": 0.39}, "structure": {"cell": {"a": 5.973, "b": 13.817, "c": 6.534}, "sites": [["Rb", "4g", 0, 0.25, 0.2438], ["Ag", "4c", 0, 0, 0], ["Zn", "4b", 0.25, 0, 0.5], ["Se", "8m", 0, 0.1093, 0.6998]], "relaxed_in": "r²SCAN+rVV10", "starting_structure": "a calculated one from the Alexandria database"}, "ground_state": {"method": "r²SCAN+rVV10", "program": "dft", "energy_above_hull_meV_per_atom": 28, "magnetic_order": "none"}, "run_times": {"this_property": ["r²SCAN+rVV10 single point with band energies (10 atoms, 36 k-points, bands at 42 k-points): 18 s on 4 vCPUs (Intel Xeon).", "r²SCAN+rVV10 single point with band energies, 5 runs (10 atoms, 36 k-points): from 8 s (bands at 255 k-points) to 27 s (bands at 320 k-points) on 16 vCPUs (Intel Xeon), summing to 69 s.", "BoltzTraP2, band interpolation and Boltzmann transport (10 atoms, 3 bands, 626 irreducible k-points): 23 s on 4 vCPUs (Intel Xeon).", "Together these used 21 vCPU-minutes."]}}